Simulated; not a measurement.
{"formula": "NaNpO2(CO3)", "space_group": "Pmn2_1", "property": "a calculation that gave no result", "of": {"calculation": "the phonons' Boltzmann equation", "settings": {"functional": "r2SCAN", "temperature": 300, "grain": 100}}, "method": {"name": "the phonons' Boltzmann equation, for the crystal as relaxed in r²SCAN", "program": "dft"}, "notes": ["The remaining notes are on the crystal's structure and ground state.", "A partly filled 5f shell has several states in r²SCAN, and a calculation can end in one that is up to 0.1 eV per atom above the lowest, with another gap and another ranking of the magnetic orders.", "The ground state's moments on neptunium are the spins alone, without the orbital moments that spin–orbit coupling brings. The real moments on neptunium, and their order, may be quite different, or they may vanish.", "r²SCAN puts the filled 5f levels of neptunium too high and the empty ones too low, so the real gap may be much wider than r²SCAN's, as it was by 1.5 to 2 eV in our tests of three dioxides.", "r²SCAN can choose the wrong magnetic order, or give one to a crystal that really has none."], "caution": "The crystal's structure or ground state is in some doubt; see the notes after the results.", "structure": {"cell": {"a": 4.89, "b": 4.385, "c": 10.602}, "sites": [["Na", "2a", 0, 0.2786, 0], ["Np", "2a", 0, 0.7662, 0.2551], ["C", "2a", 0, 0.85, 0.7518], ["O", "2a", 0, 0.1387, 0.7801], ["O", "2a", 0, 0.742, 0.4267], ["O", "2a", 0, 0.7802, 0.0819], ["O", "4b", 0.2322, 0.723, 0.7382]], "relaxed_in": "r²SCAN", "starting_structure": "a calculated one from the Materials Project"}, "ground_state": {"method": "r²SCAN", "program": "dft", "energy_above_hull_meV_per_atom": 0, "magnetic_order": "ferromagnetic", "kind_of_order_is_decided_in_this_method": false}, "notes_on_the_results": {"notes": ["The conductivity isn't settled, since in 1 of the first 2 pairs of displaced supercells the electrons settled with other magnetic moments than the crystal's at rest.", "The remaining notes are on the crystal's structure and ground state.", "The magnetic order is undecided, since the lowest states are too close to rank with confidence."]}, "run_times": {"this_calculation": ["Drawing of randomly displaced supercells: 2 s on 4 vCPUs (AMD EPYC).", "r²SCAN single point, with its SCF unconverged, 2 runs (80 atoms, 2×2×2 k-mesh, spin-polarised): 8.1 to 11 min each on 16 vCPUs (AMD EPYC).", "r²SCAN single point, 2 runs (80 atoms, 2×2×2 k-mesh, spin-polarised): 14 to 53 min each on 32 vCPUs (Intel Xeon).", "r²SCAN single point, 2 runs (48 atoms, 12 k-points, spin-polarised): 4.8 to 10 min each on 16 vCPUs (AMD EPYC).", "Together these used 45 vCPU-hours."]}}